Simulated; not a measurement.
{"property": "adsorption energy beyond DFT", "adsorbate": "AlMe2Cl", "adsorbate_name": "chlorodimethylaluminium", "adsorbate_formula": "C2H6AlCl", "surface": "a free monolayer of WS₂", "series": ["Adsorption of the methylaluminium chlorides on a free monolayer of WS₂, changing the number of Cl", "Adsorption of compounds of Al on a free monolayer of WS₂, changing the ligands", "Adsorption of AlMe2Cl on layered materials, changing the material"], "definition": "The energy of the slab with one adsorbate, less those of the relaxed clean slab and the free adsorbate, so that a negative one means binding. It has no zero-point, thermal or spin–orbit term.", "slab": "The sheet has the bulk crystal's lattice, and one atom is held so that it can't drift. Its cell has 32 S and 16 W, and one adsorbate on one side, which is 0.72 per nm².", "structures": "A value beyond DFT is from single points on r²SCAN+rVV10's lattice and structures, and not at its own minimum. The structure with the adsorbate is the lowest found in which it stays whole, from poses that learned potentials proposed. Its Al is near enough to the surface's S for a long or partial bond.", "methods": {"RPA": "Exact exchange and the RPA's correlation on PBEsol's orbitals, with PAW, cutoffs of 570 eV for the orbitals and 200 eV for the response, and the DFT code's own corrections for that cutoff and for the mesh. It takes the whole slab, without spin, in a cell 18 Å high, with the k-point (0.5, 0.5), and the free adsorbate in a box. rSE adds renormalised single excitations.", "the functionals": "Plane-wave PAW DFT, with a dipole correction and Gaussian smearing of 0.01 eV, extrapolated to none. r²SCAN+rVV10 relaxed the slabs at a cutoff of 570 eV with a shifted 2×2 mesh. rev-vdW-DF2, RPBE-D3, HSE06-D3 and ωB97M-V are self-consistent single points on those structures, at 510 eV (570 for ωB97M-V). D3 is the dftd3 library's, with zero damping for RPBE and Becke–Johnson damping for HSE06. The free adsorbate is in a box, at Γ, relaxed from a conformer that the learned potential OrbMol chose. The DFT code's cutoffs are the middle of a smooth edge, and its single points have its search for lower electronic states. The slab's runs have no spin, and that with the adsorbate was tested for a magnetic state."}, "known_errors": {"beyond DFT": "This sort of face and adsorbate is unchecked against measurements. In 76 adsorptions on covalent faces, mostly weak ones (with a median of 0.4 eV), correcting a cluster to CCSD(T) moved RPA+rSE by 0.03 eV (6%) on average, and the RPA alone lay 0.09 eV (17%) from the result. In tests of convergence alone, a finer mesh or a higher response cutoff moved the RPA by 0.01 eV (1%) on average.", "the functionals": "Against 9 measured energies of hydrocarbons, N₂ and CO on graphite or graphene, r²SCAN+rVV10 passed our check. It missed them by 0.01 eV on average (3% of their mean), and changes between like cases by 0.02 eV (7%). The other methods' errors in the energies were 6% in rev-vdW-DF2 and 6% in RPBE-D3. None of those adsorbates had Al or Cl, so this case counts as unchecked. In 76 adsorptions of molecules on silicon and, less often, its oxide and nitride, mostly weak ones, the mean differences from our values corrected to CCSD(T) were 8% (0.05 eV) for r²SCAN+rVV10, 10% for rev-vdW-DF2, 12% for ωB97M-V, 15% for RPBE-D3 and 17% for HSE06-D3. In 70 random cases, two searches that were at least as thorough as this one differed by over 0.05 eV in five (by up to 1.2 eV, or about 50%), and in a sixth only one of them found a minimum with the molecule whole. So a lower structure is missed in a few per cent or more. In 25 cases, 1.3 to 2 times the area moved the energy by 0.02 eV on average (1%), and 0.19 at most. In 27 cases on nine crystalline faces, a slab half as thick again moved it by 0.01 eV on average (1%) and 0.08 at most, but on rutile TiO₂(110) the thickness moved it by up to 0.3 eV (12%)."}, "notes": ["The energies count from a single molecule, but its vapour can be largely dimers or larger clusters, from which it would bind less strongly."], "adsorption_energy_eV": {"RPA+rSE": -0.56, "RPA": -0.43, "r²SCAN+rVV10": -0.55, "rev-vdW-DF2": -0.53, "RPBE-D3": -0.63, "HSE06-D3": -0.86, "ωB97M-V": -0.63}, "agreement": "All the methods agree on the sign.", "parts_of_RPA+rSE_eV": {"without_correlation": 0.63, "RPA_correlation": -1.06, "single_excitations": -0.13}, "structure": {"about": "In Å, from the slab's nearest atom, with z along the outward normal.", "cell_ang": [[12.682, 0.0, 0.0], [-6.341, 10.983, 0.0], [0.0, 0.0, 24.0]], "adsorbate": ["Al 0.02 -0.14 2.80", "C -0.51 -1.98 3.12", "H -1.57 -2.17 2.93", "H -0.35 -2.15 4.20", "H 0.08 -2.73 2.60", "C 1.82 0.51 3.13", "H 2.59 -0.25 2.97", "H 1.87 0.79 4.19", "H 2.10 1.40 2.56", "Cl -1.54 1.30 3.05"], "nearest_atoms_of_the_slab": ["S 0.00 0.00 0.00", "S 1.58 2.76 -0.01", "S -1.60 -2.75 -0.02", "S 1.59 -2.75 -0.02", "S 3.18 0.00 -0.02", "S -1.59 2.77 -0.02", "S -3.18 0.00 -0.01", "S 0.00 -5.49 -0.02", "S 4.76 2.75 -0.02", "W 1.59 0.92 -1.56"]}, "run_times": ["the RPA on PBEsol's orbitals, in the DFT code, 2 runs (48 to 58 atoms): 38 to 46 s each on one H200.", "the RPA on PBEsol's orbitals, for the free adsorbate, in the DFT code (10 atoms): 28 s on one H100."]}